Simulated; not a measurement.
{"formula": "Sc4Zn3Al", "space_group": "R-3m", "property": "Bader charges", "method": {"name": "r²SCAN, with Bader's analysis of the density", "program": "our DFT code", "known_error": "In our tests on over 100 crystals, our DFT code's and VASP's mean charges of an element differed by 0.01 e in the median, and by about 0.3 e at most, in perchlorates, where our DFT code's match a calculation with all the electrons."}, "notes": ["Sites are numbered by element in the order of the structure's list, and are given only where an element's atoms differ by 0.05 e or more.", "A Bader charge is not an oxidation state: in a salt it's usually smaller, and in an alloy it also counts how the atoms share the space.", "Our own script averages the atoms' charges, and gives any maximum of the density on a bond between two like atoms of a non-metal or metalloid to those atoms.", "Electrons between the atoms, as in an electride, count as an atom's unless the density has a maximum there."], "structure": {"cell": {"a": 4.729, "c": 23.178}, "sites": [["Sc", "6c", 0, 0, 0.1227], ["Sc", "6c", 0, 0, 0.3728], ["Zn", "3a", 0, 0, 0], ["Zn", "6c", 0, 0, 0.2478], ["Al", "3b", 0, 0, 0.5]], "relaxed_in": "r²SCAN", "starting_structure": "a calculated one from the Alexandria database"}, "values": {"mean_charges_e": {"Sc": 1.41, "Zn": -1.41, "Al": -1.41}, "charges_of_unlike_sites_e": {"Zn1": -1.57, "Zn2": -1.33}, "mean_basin_volumes_Å3": {"Sc": 12.4, "Zn": 24.4, "Al": 26.8}}, "ground_state": {"method": "r²SCAN", "program": "our DFT code", "energy_above_hull_meV_per_atom": 0, "magnetic_order": "none"}, "run_times": {"this_property": ["Our DFT code, r²SCAN single point with Bader charges (8 atoms, 784 k-points): 17 s on 4 vCPUs (AMD EPYC)."]}}